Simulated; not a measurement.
{"formula": "Sc2In4O9", "space_group": "P-3c1", "property": "point defect", "of": {"defect": "F on O's site", "site": ["O", "12g", 0.0359, 0.3604, 0.9161]}, "method": {"name": "HSE06 supercell at one k-point, with the atoms held where r²SCAN left them after a search in PBEsol, and corrected for its size", "program": "VASP 6.6.1, with our DFT code for the band gap and the permittivities, and pydefect 0.10.1 for the correction", "known_error": "Twenty donors' levels were 0.13 eV from measured ones on average, but the eight deeper than 0.1 eV were 0.3 off and the worst 1.2."}, "notes": ["Charges from +1 to −1 were calculated, in a supercell of 120 atoms whose images lie 10.9 Å apart. There, at one mean-value k-point, away from Γ, VASP relaxed twelve defect structures with PBEsol, and then, with r²SCAN, the best at each charge that the defect held. A relaxation stops, often at its first step in the second functional, once it is predicted to gain under 4 meV more in the first or 8 meV in the second, and that gain is counted. One that runs out of steps may have up to 50 meV left. The size correction (after Kumagai and Oba) uses a static permittivity of 13.3 to 15.8 by axis. Of two sites it is on the one that is lowest at a charge of +1, by 0.05 eV in PBEsol. Its other charges were started only there, and on another site its levels may differ.", "Only the nearest neighbours are listed, so longer bonds may be left out.", "The remaining notes are on the crystal's structure and ground state.", "The gap in r²SCAN is typically 20 to 30% too narrow, by our tests."], "caution": "Some of these results are doubtful; see the notes after them.", "values": {"host_band_gap_eV": 4.01, "stable_charges": [1, 0], "transition_levels": [{"charges": "+1/0", "above_valence_band_eV": 3.99, "below_conduction_band_eV": 0.02, "kind": "shallow donor"}]}, "structure": {"cell": {"a": 5.441, "c": 14.524}, "sites": [["Sc", "4c", 0, 0, 0.1448], ["In", "4d", "1/3", "2/3", 0.0233], ["In", "4d", "1/3", "2/3", 0.3096], ["O", "6f", 0.2903, 0, 0.25], ["O", "12g", 0.0359, 0.3604, 0.9161]], "relaxed_in": "r²SCAN", "starting_structure": "a calculated one from the Alexandria database"}, "ground_state": {"method": "r²SCAN", "program": "our DFT code", "energy_above_hull_meV_per_atom": 41, "magnetic_order": "none"}, "notes_on_the_results": {"notes": ["VASP then ran HSE06 on two of the defect's structures and on the perfect cell, with the atoms held. Those are the states that were stable in r²SCAN or might become so, and the hybrid hasn't tested any other charge. The valence-band top is the perfect cell's highest level, moved by r²SCAN's step from its k-point to the true top, and the gap of 4.0 eV is HSE06's by our DFT code.", "As the Fermi level rises through the gap, the defect's charge goes from +1 to 0. (+1/0) is shallow: no deeper state of its electron was found, and a hydrogen-like model with a calculated band mass of 0.32 free-electron masses binds it by roughly 0.022 eV. No negative state was found to be stable in the gap.", "Counting from the valence-band top, the study from r²SCAN's energies, in the same gap, has (+1/0) shallow, about 0.022 eV from the conduction-band bottom by a hydrogen-like model.", "At a charge of +1, it has 1 Sc at 2.17 Å and 3 In at 2.22 to 2.43 Å, where O had 1 Sc at 2.07 Å and 3 In at 2.13 to 2.26 Å.", "In HSE06 some of the charge is in a band at a charge of 0, so that state is left out.", "At a charge of −1 the extra electrons spread widely from each of the search's usual starting structures that settled in PBEsol, whose conduction band lies too low. So four distorted starting structures were relaxed again at a k-point where that band lies 0.85 eV higher. The lowest structure that kept those electrons localised was relaxed in r²SCAN at the usual k-point, and kept them there too.", "These further numbers aren't settled. A state at a charge of 0 isn't counted, since some of the charge is in a band. If it is counted, then by HSE06's own states, at +1 and 0, (+1/0) lies 0.31 eV inside the conduction band. The energy of so spread an electron depends on the cell. At its one k-point, the perfect crystal's lowest empty level lies 0.58 eV above the conduction-band bottom, and the electron gains up to 0.09 eV by exchange with itself.", "A shallow level's depth isn't the hybrid's own, since the model takes its mass and permittivity from the study in r²SCAN. HSE06 often makes so wide a gap too narrow, by a few tenths of an eV or, in the widest, by over 2 eV, so levels may lie further from one edge or both than is given, and one just inside the true gap may be missed."]}, "run_times": {"this_property": ["Our DFT code, r²SCAN single point (30 atoms, 36 k-points): 14 s on 4 vCPUs (Intel Xeon).", "Our DFT code, HSE06 single point with band energies (30 atoms, 36 k-points, bands at 2 k-points): 3.5 min on 16 vCPUs (Intel Xeon).", "Our DFT code, r²SCAN single point with band energies (30 atoms, 54 k-points, bands at 4 k-points): 11 s on 4 vCPUs (Intel Xeon 6975P-C).", "Our DFT code, r²SCAN DFPT Γ-point phonons, permittivity and Born charges with their ground state (30 atoms, 36 k-points, further k-points of its own for the field's response): 2.0 min on 16 vCPUs (Intel Xeon).", "pydefect, finite-size charge corrections, 17 runs: 2 to 6 s each on 4 vCPUs, summing to 46 s.", "Its runs, timed or not, include those on the perfect crystal, and the semilocal search for the defect's structures."]}}